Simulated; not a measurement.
{"formula": "C7H3NO4Pb", "space_group": "P2_1/c", "property": "spin–orbit splittings at the band edges", "method": {"name": "r²SCAN with spin–orbit coupling", "program": "dft", "known_error": "In our tests on 11 semiconductors with no atom heavier than tellurium, r²SCAN's split-off energies were typically 5% under the measured ones (in Carrier and Wei, arXiv:cond-mat/0403409), while its gaps are usually too narrow, and its spin splittings have had only one test against measurement (Sakano et al., arXiv:1205.3005)."}, "notes": ["The bands, and so the gap, were made self-consistent with spin–orbit coupling, with no atom moved.", "The crystal has an inversion, which with time reversal keeps every level twofold, so no band's spins are split.", "Coordinates of k are in the reciprocal axes of the conventional cell.", "The remaining notes are on the crystal's structure and ground state.", "The gap in r²SCAN+rVV10 is typically 20 to 30% too narrow, by our tests."], "structure": {"cell": {"a": 9.622, "b": 5.543, "c": 14.976, "beta": 115.32}, "sites": [["Pb", "4e", 0.0026, 0.2465, 0.1159], ["C", "4e", 0.1961, 0.2452, 0.4638], ["C", "4e", 0.2135, 0.5934, 0.7604], ["C", "4e", 0.2863, 0.1281, 0.9164], ["C", "4e", 0.2979, 0.6942, 0.3223], ["C", "4e", 0.42, 0.2256, 0.9176], ["C", "4e", 0.436, 0.6134, 0.3243], ["C", "4e", 0.4987, 0.0996, 0.8739], ["O", "4e", 0.0771, 0.1454, 0.9603], ["O", "4e", 0.0907, 0.5259, 0.7657], ["O", "4e", 0.2394, 0.0422, 0.5007], ["O", "4e", 0.2635, 0.4987, 0.7045], ["N", "4e", 0.2287, 0.5793, 0.3707], ["H", "4e", 0.3938, 0.667, 0.6231], ["H", "4e", 0.4616, 0.1027, 0.4524], ["H", "4e", 0.492, 0.7142, 0.2871]], "relaxed_in": "r²SCAN+rVV10", "starting_structure": "a measured one from the Crystallography Open Database"}, "values": {"r²SCAN_gap_without_the_coupling_eV": 2.92, "r²SCAN_gap_with_the_coupling_eV": 2.88, "valence_top_at": "zone-boundary point k = (0, 0.5, 0.5)", "conduction_bottom_at": "zone-boundary point k = (0, 0.5, 0.5)", "valence_spin_splitting_meV": 0, "valence_spin_splitting_coefficient_α_eV_Å": 0, "conduction_spin_splitting_meV": 0, "conduction_spin_splitting_coefficient_α_eV_Å": 0}, "ground_state": {"method": "r²SCAN+rVV10", "program": "dft", "energy_above_hull_meV_per_atom": 183, "magnetic_order": "none"}, "notes_on_the_results": {"notes": ["Without the coupling, neither edge is a threefold level that lies clear of the other bands, so no split-off energy is given."]}, "run_times": {"this_property": ["r²SCAN single point, 2 runs (64 atoms): 11 s (60 k-points) and 14 s (18 k-points) on 16 vCPUs.", "r²SCAN single point with band energies, 2 runs (64 atoms, 18 k-points): 22 s (bands at 5 k-points) and 34 s (bands at 42 k-points) on 16 vCPUs (Intel Xeon).", "r²SCAN+SOC single point with band energies (64 atoms, 18 k-points, with a search for the band edges over many further k-points): 2.3 min on 16 vCPUs (Intel Xeon).", "Together these used 59 vCPU-minutes."]}}